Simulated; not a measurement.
{"formula": "TaZn5", "space_group": "Cmmm", "property": "optical response and colour of a metal", "method": {"name": "r²SCAN", "program": "dft", "known_error": "In our tests on 21 metals, its reflectance near 633 nm missed the measured one by 4 percentage points in the median, but by 19 to 28 in copper, TiN and AuAl₂, and in an earlier test by 38 in VN."}, "notes": ["The spectrum is that of independent particles, without local fields or spin–orbit coupling. The free electrons' damping isn't calculated, but taken as 0.1 eV. The transitions between bands are smeared by 0.1 eV, and their lifetimes, which would smooth peaks and dips, are left out.", "A reflectance is a flat surface's at normal incidence, and the colour is that of its mirror reflection in daylight. They and ε are means over polarisations. The film is free-standing and has that mean ε, and the sunlight is AM1.5G. The sphere is far smaller than the wavelength, and a value for a range is a mean over photon energy. The dip is the lowest clear local minimum from 390 to 750 nm, and its place is only rough.", "The lowest plasmon is taken as the first energy at which ε₁ rises through zero with an ε₂ under 2, or under 5 if that zero is sharp. The strongest peak of energy loss can lie far higher. Over 8 eV ε₁ often grazes zero, so the plasmon can be many eV wide, and another zero could have counted. Its energy hasn't been tested against measurement."], "values": {"unscreened_plasma_energy_of_free_electrons_eV": 4.93, "least_unscreened_plasma_energy_over_polarisations_eV": 4.34, "polarisation_of_plasmon_and_onset": "along c", "lowest_plasmon_eV": 14.83, "interband_onset_eV": null, "reflectance_percent": {"450 nm": 47, "550 nm": 49, "633 nm": 50, "650 nm": 50}, "permittivity_at_633_nm": {"ε1": 6.5, "ε2": 21}, "dip_in_reflectance": {"wavelength_nm": 440, "reflectance_percent": 46}, "interband_ε2": {"0.5 eV": 21, "0.75 eV": 21, "1 eV": 20, "1.25 eV": 21, "1.5 eV": 22, "2 eV": 21, "3 eV": 18, "5 eV": 14}, "colour_CIELAB": {"L*": 76, "a*": 1, "b*": 2, "C*": 2}, "sunlight_absorbed_by_an_opaque_piece_percent": 46, "daylight_through_a_10_nm_film_percent": 23, "width_of_hyperbolic_range_eV": 0.0, "absorption_of_a_small_sphere_in_water_um2_per_um3": {"400 to 700 nm": 11, "700 to 1350 nm": 6.0}, "mean_interband_ε2_from_800_to_2500_nm": 21}, "structure": {"cell": {"a": 3.884, "b": 11.272, "c": 3.99}, "sites": [["Ta", "2a", 0, 0, 0], ["Zn", "2c", 0.5, 0, 0.5], ["Zn", "4i", 0, 0.3232, 0], ["Zn", "4j", 0, 0.1628, 0.5]], "relaxed_in": "r²SCAN", "starting_structure": "a calculated one from the Alexandria database"}, "ground_state": {"method": "r²SCAN", "program": "dft", "energy_above_hull_meV_per_atom": 60, "magnetic_order": "none"}, "notes_on_the_results": {"notes": ["The free electrons' plasma energy is 4.93 eV (4.3 along a, 4.4 along b and 5.9 along c). The plasmon is given for light polarised along c, where the crystal conducts best. That polarisation's ε₁ first rises through zero at 1.34 eV, but with an ε₂ of 13 that is too damped to count as a plasmon. The lowest zero that is sharp, or has little loss, is the plasmon at 14.83 eV.", "Up to 8 eV, the mean ε₂ of the transitions between bands has local peaks of 22 at 1.5 eV and 21 at 4.1 eV. For light polarised along c, the ε₂ of the transitions between bands is already over 1 at 0.3 eV, the lowest energy that is looked at, so no onset is given. A clear window, in which it stays under 1 just above the plasmon, is looked for only where the plasmon lies under 5 eV.", "At 633 nm, depending on the polarisation, it reflects 47% along a, 56% along b and 47% along c, a contrast of 9 points.", "The absorption of a small sphere of it in water has no strong, clear peak between 0.5 and 5 eV, but rises to 36 μm² per μm³ by 5 eV. The sphere's plasmon needs ε₁ near −3.5 and a small ε₂.", "From 3.37 eV to 4.34 eV, ε₁ is negative for one polarisation and positive for another, and that is the widest of several such stretches. But to count as hyperbolic it has to be larger in size than ε₂ in both, and no such range is 0.05 eV wide. Within that stretch it comes nearest at 4.00 eV, where ε is 4.8 + 19i along a, −5.5 + 21i along b and 3.4 + 20i along c."]}, "run_times": {"this_property": ["r²SCAN single point with independent-particle optics (6 atoms, 672 k-points, 336-point k-mesh for the optics, 71 bands, k·p interpolation between the k-points): 45 s on 4 vCPUs (AMD EPYC)."]}}